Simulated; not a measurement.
{"formula": "Nb2VMn5B2", "space_group": "P4/mbm", "property": "relaxed structure and formation energy", "method": {"name": "r²SCAN", "program": "dft", "known_error": "On magnetic metals in our tests, it missed measured formation enthalpies by 0.08 eV per atom and volumes by 2% on average. Its competing phases and elements may have used any of our builds. Put on one zero, their energies agreed within 0.13 meV per atom in nine of ten, but about one magnetic run in fifty ended in another state."}, "notes": ["A learned potential took the relaxation's first steps, and DFT finished it. No distortion of lower symmetry was looked for, except any that an order of spins or orbitals brings, so the crystal may be unstable against one.", "The hull is built from a list of measured and predicted phases of these elements, in the same method. Most of those were relaxed by a learned potential and then loosely by DFT, which in a few left the potential's cell as it was.", "In our tests the cohesive energies of 22 transition metals missed by 0.4 eV per atom on average, and a compound carries its elements' errors in proportion.", "The states at the Fermi level are averaged over about 0.1 eV.", "A label such as Mn1 counts that element's sites, in the structure's order.", "Our list of phases has no other structure of this formula, so none was compared.", "r²SCAN can give a metal moments that are too large, or that the real one lacks, and can choose the wrong order."], "structure": {"cell": {"a": 8.664, "c": 3.138}, "sites": [["Nb", "4g", 0.1709, 0.6709, 0], ["V", "2a", 0, 0, 0], ["Mn", "2c", 0, 0.5, 0.5], ["Mn", "8j", 0.0677, 0.215, 0.5], ["B", "4g", 0.3773, 0.8773, 0]], "relaxed_in": "r²SCAN", "before_relaxation": {"source": "a calculated one from the Alexandria database", "space_group": "P4/mbm", "cell": {"a": 8.74, "c": 2.983}, "sites": [["Nb", "4g", 0.1747, 0.6747, 0], ["V", "2a", 0, 0, 0], ["Mn", "2c", 0, 0.5, 0.5], ["Mn", "8j", 0.0675, 0.2139, 0.5], ["B", "4g", 0.3775, 0.8775, 0]]}}, "values": {"formation_energy_eV_per_atom": -0.28, "energy_above_hull_meV_per_atom": 109, "cohesive_energy_eV_per_atom": 4.89, "band_gap_eV": 0.0, "states_at_fermi_level_per_eV_per_atom": 0.52, "unenhanced_sommerfeld_coefficient_mJ_per_K2_per_mol_of_atoms": 1.22, "density_g_per_cm3": 7.52, "volume_Å3_per_atom": 11.78, "magnetic_order": "ferrimagnetic", "kind_of_order_is_decided_in_this_method": true, "net_moment_μB_per_formula_unit": 5.99, "dimensions_of_bonding": 3, "is_polar": false, "nearest_neighbours_Å": {"Mn–B": 2.16, "V–Mn": 2.51, "Nb–B": 2.53}, "neighbours": {"Nb": "3 B (1 at 2.53 and 2 at 2.58 Å), 10 Mn (2 at 2.62 and 8 at 2.78 Å), 2 Nb at 3.14 Å and 2 V at 3.21 Å", "V": "8 Mn at 2.51 Å, 2 V at 3.14 Å and 4 Nb at 3.21 Å", "Mn1": "4 B at 2.17 Å, 4 Mn at 2.54 Å and 4 Nb at 2.62 Å", "Mn2": "2 B at 2.16 Å (93° apart), 2 V at 2.51 Å, 4 Mn (1 at 2.54, 1 at 2.66 and 2 at 2.76 Å) and 4 Nb at 2.78 Å", "B": "6 Mn (4 at 2.16 and 2 at 2.17 Å) and 3 Nb (1 at 2.53 and 2 at 2.58 Å)"}, "lowest_mixture_of_other_formulas": [{"formula": "NbB", "space_group": "Cmcm", "share_of_atoms": 0.4, "formation_energy_eV_per_atom": -0.851, "structure_is_from": "the Materials Project"}, {"formula": "VMn2", "space_group": "I4/mmm", "share_of_atoms": 0.3, "formation_energy_eV_per_atom": -0.161, "structure_is_by_analogy": true}, {"formula": "Mn", "share_of_atoms": 0.3}], "energy_above_that_mixture_meV_per_atom": 109}, "notes_on_the_results": {"notes": ["The formation energy is relative to bcc Nb, bcc V, antiferromagnetic δ-Mn (lower in r²SCAN than its usual form) and α-rhombohedral B."]}, "run_times": {"relaxation_and_ground_state": ["The learned potential PET-OMat, first guess at the structure, which DFT may not use (20 atoms): 7 s on 4 vCPUs (AMD EPYC).", "r²SCAN single point (20 atoms, 40 k-points, spin-polarised): 82 s on 4 vCPUs (Intel Xeon).", "r²SCAN single point, 4 runs (spin-polarised, light settings): from 40 s (20 atoms, 180 k-points) to 8.2 min (40 atoms, 128 k-points) on 16 vCPUs (Intel Xeon), summing to 15 min.", "r²SCAN relaxation, 6 runs (spin-polarised): from 18 s (20 atoms, 144 k-points, 7 steps) to 2.7 min (20 atoms, 144 k-points, 12 steps) on 16 vCPUs, summing to 8.4 min.", "r²SCAN single point (20 atoms, 224 k-points, light settings): 26 s on 4 vCPUs (Intel Xeon).", "r²SCAN single point, 55 runs (spin-polarised): from 7 s to 3.5 min (both of those: 20 atoms, 224 k-points, light settings) on 16 vCPUs, summing to 45 min.", "r²SCAN single point with band energies (20 atoms, 352 k-points, bands at 106 k-points, spin-polarised): 2.6 min on 16 vCPUs (Intel Xeon).", "Together these used 19 vCPU-hours."]}}